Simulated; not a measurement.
{"formula": "K2Zn3(SeO3)4", "space_group": "C2/c", "property": "Bader charges", "method": {"name": "r²SCAN, with Bader's analysis of the density", "program": "our DFT code", "known_error": "In our tests on over 100 crystals, our DFT code's and VASP's mean charges of an element differed by 0.01 e in the median, and by about 0.3 e at most, in perchlorates, where our DFT code's match a calculation with all the electrons."}, "notes": ["A Bader charge is not an oxidation state: in a salt it's usually smaller, and in an alloy it also counts how the atoms share the space.", "Our own script averages the atoms' charges, and gives any maximum of the density on a bond between two like atoms of a non-metal or metalloid to those atoms.", "The remaining notes are on the crystal's structure and ground state.", "The gap in r²SCAN is typically 20 to 30% too narrow, by our tests."], "structure": {"cell": {"a": 11.438, "b": 8.662, "c": 13.706, "beta": 93.16}, "sites": [["K", "8f", 0.2115, 0.01, 0.4812], ["Zn", "4e", 0, 0.005, 0.25], ["Zn", "8f", 0.0264, 0.3484, 0.3989], ["Se", "8f", 0.0204, 0.3025, 0.6308], ["Se", "8f", 0.1975, 0.216, 0.2208], ["O", "8f", 0.0645, 0.1452, 0.8549], ["O", "8f", 0.082, 0.4363, 0.9073], ["O", "8f", 0.0872, 0.2669, 0.5246], ["O", "8f", 0.1131, 0.2021, 0.3215], ["O", "8f", 0.1353, 0.3629, 0.1526], ["O", "8f", 0.1386, 0.0569, 0.166]], "relaxed_in": "r²SCAN", "starting_structure": "a calculated one from the Materials Project"}, "values": {"mean_charges_e": {"K": 0.89, "Zn": 1.37, "Se": 2.04, "O": -1.17}, "mean_basin_volumes_Å3": {"K": 20.4, "Zn": 10.6, "Se": 16.2, "O": 16.5}}, "ground_state": {"method": "r²SCAN", "program": "our DFT code", "energy_above_hull_meV_per_atom": 0, "magnetic_order": "none"}, "run_times": {"this_property": ["Our DFT code, r²SCAN single point with Bader charges (42 atoms, 64 k-points): 38 s on 16 vCPUs (AMD EPYC)."]}}